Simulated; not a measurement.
{"formula": "YVS3", "space_group": "Pnma", "property": "lattice thermal conductivity", "of": {"temperature_K": 300}, "method": {"name": "the phonons' Boltzmann equation with three-phonon, four-phonon and isotope scattering but none by spins, and wave-like tunnelling between branches, on forces from r²SCAN", "program": "The DFT code, phono3py 4.13 and FourPhonon 1.3, with our own scripts for the force constants", "known_error": "In our test of r²SCAN near 300 K on 44 crystals that are bonded in three dimensions, it lay typically 13% above single crystals' measured values and 50% above polycrystals', and one in ten was off by a factor of 2. None of those was a metal or a magnet, or held hydrogen."}, "notes": ["The crystal is taken as perfectly ordered, and any mixing of its elements on one kind of site, as in a solid solution, would usually lower the conductivity, and greatly if their masses differ widely.", "The conductivity is a mean over directions, for the perfect lattice as it is at 0 K, whether or not that survives to this temperature.", "The force constants were fitted to the forces in 70 randomly displaced supercells, without the long-range forces of Born charges, for which the crystal's gap in r²SCAN is too narrow.", "The forces are those of the ferromagnetic state that was calculated, at 0 K. Heat that the spins carry is left out, and so is their scattering of phonons. That scattering would lower the lattice's part, above all where the spins are disordered. In our test at 300 K, MnF₂, MnO and MnTe, and NiO and Fe₂O₃ with a U, came out at 0.7 to 1.4 times their measured conductivities, but Cr₂O₃ at 3.4 times.", "The strongest bonds set the cubic forces' share, which says little of a loosely held atom.", "The carriers' medians are weighted by the heat that each mode carries, and that of the free path needn't be the product of the other two. These medians follow whichever modes still carry the heat, so more scattering can raise them.", "Branches are counted from the lowest at each wavevector.", "The phonons' mesh has 315 wavevectors, and a listed mode's share of the heat is that of all its equivalent wavevectors together. The modes nearest Γ also stand for the longer waves that the mesh misses, so their shares, and those of the lowest frequencies, depend on the mesh.", "Tunnelling between branches is in the conductivity, and is left out of the shares of the heat and of the medians.", "An element's sites are numbered in the order in which the structure lists them.", "The heat capacity and the diffusivity too are the vibrations' alone.", "Wavevectors q are in the reciprocal axes of the conventional cell.", "The remaining notes are on the crystal's structure and ground state.", "r²SCAN can choose the wrong magnetic order, or give one to a crystal that really has none."], "caution": "The crystal's structure or ground state is in some doubt; see the notes after the results.", "structure": {"cell": {"a": 6.804, "b": 9.085, "c": 6.239}, "sites": [["Y", "4c", 0.1023, 0.25, 0.4586], ["V", "4a", 0, 0, 0], ["S", "4c", 0.4697, 0.25, 0.6301], ["S", "8d", 0.1868, 0.56, 0.6747]], "relaxed_in": "r²SCAN", "starting_structure": "a calculated one from the Alexandria database"}, "values": {"conductivity_W_per_m_K": 2.9, "conductivity_by_axis_W_per_m_K": {"a": 3.4, "b": 2.6, "c": 2.6}, "isotopically_pure_conductivity_W_per_m_K": 2.9, "conductivity_in_100_nm_grains_W_per_m_K": 2.1, "conductivity_by_axis_within_one_100_nm_grain_W_per_m_K": {"a": 2.5, "b": 2.1, "c": 1.8}, "frequency_below_which_heat_is_carried_in_100_nm_grains_cm-1": {"50%": 77, "90%": 205}, "percent_of_heat_by_the_lowest_three_branches_in_100_nm_grains": 44, "lattice_thermal_diffusivity_mm2_per_s": 1.5, "isochoric_heat_capacity_MJ_per_m3_K": 1.95, "heat_carriers": {"median_free_path_nm": 23, "median_speed_km_per_s": 2.7, "median_lifetime_ps": 7.4, "percent_of_heat_capacity_that_carries_half_the_heat": 0.72}, "frequency_below_which_heat_is_carried_cm-1": {"50%": 55, "90%": 183}, "percent_of_heat_by_frequency_cm-1": {"0 to 50": 41, "50 to 75": 21, "75 to 100": 9, "100 to 125": 5, "125 to 150": 8, "150 to 175": 5, "175 to 200": 4, "200 to 225": 2, "225 to 250": 1, "over 250": 4}, "percent_of_heat_by_branch": {"1": 19, "2": 16, "3": 22, "4": 6, "5": 2, "6": 2, "7 to 60": 33}, "modes_that_carry_the_most_heat": [{"branch": 3, "at": "q = (0, 0, 1/9)", "equivalent_wavevectors": 2, "frequency_cm-1": 32, "speed_km_per_s": 5.3, "lifetime_ps": 55, "percent_of_heat": 6.2}, {"branch": 3, "at": "q = (1/7, 0, 0)", "equivalent_wavevectors": 2, "frequency_cm-1": 46, "speed_km_per_s": 6.4, "lifetime_ps": 23, "percent_of_heat": 4.9}, {"branch": 1, "at": "q = (1/7, 0, 1/9)", "equivalent_wavevectors": 4, "frequency_cm-1": 27, "speed_km_per_s": 2.9, "lifetime_ps": 43, "percent_of_heat": 2.9}, {"branch": 3, "at": "q = (0, 1/5, 1/9)", "equivalent_wavevectors": 4, "frequency_cm-1": 51, "speed_km_per_s": 5.0, "lifetime_ps": 12, "percent_of_heat": 2.6}, {"branch": 3, "at": "q = (1/7, 0, 1/9)", "equivalent_wavevectors": 4, "frequency_cm-1": 54, "speed_km_per_s": 5.6, "lifetime_ps": 9.8, "percent_of_heat": 2.5}, {"branch": 4, "at": "q = (1/7, 1/5, 0)", "equivalent_wavevectors": 4, "frequency_cm-1": 64, "speed_km_per_s": 5.5, "lifetime_ps": 9.4, "percent_of_heat": 2.5}, {"branch": 3, "at": "q = (0, 1/5, 0)", "equivalent_wavevectors": 2, "frequency_cm-1": 42, "speed_km_per_s": 5.3, "lifetime_ps": 15, "percent_of_heat": 2.3}, {"branch": 2, "at": "q = (1/7, 0, 0)", "equivalent_wavevectors": 2, "frequency_cm-1": 28, "speed_km_per_s": 3.9, "lifetime_ps": 26, "percent_of_heat": 2.0}], "heat_capacity_weighted_anharmonic_linewidth_percent_of_frequency": 1.8, "cubic_forces_at_classical_thermal_displacements_percent_of_harmonic": 17, "four_phonon_percent_of_heat_carrying_phonons_scattering": 11, "tunnelling_percent_of_conductivity": 10}, "ground_state": {"method": "r²SCAN", "program": "dft", "energy_above_hull_meV_per_atom": 31, "magnetic_order": "ferromagnetic"}, "notes_on_the_results": {"notes": ["The conductivity would be 13% higher without four-phonon scattering, and unchanged in the relaxation-time approximation.", "Our own correction for the longest sound waves, which phono3py's mesh samples poorly, gives 14% of the conductivity.", "The grains' walls are taken to scatter every phonon. The conductivity in grains includes 0.28 W/(m K) of tunnelling, which was calculated again with the walls' scattering added to the modes' widths. The values by axis within one grain include tunnelling.", "Tunnelling isn't calculated again for the mean values without four-phonon scattering and with one isotope of each element, but is held at 0.28 W/(m K).", "By the fitted force constants, the lowest optical mode at Γ is 51 cm⁻¹, with 48% of its kinetic energy on Y, 37% on S (35% on S2) and 15% on V; and the lowest mode of the waves that double the cell, at q = (0, 1/2, 0), is 46 cm⁻¹, moving the atoms mostly along c, with 44% of its kinetic energy on Y, 36% on S (26% on S2 and 10% on S1) and 19% on V. A mode can be low because its atoms are heavy, so these shares needn't show which atom is held most loosely.", "A separate calculation of its harmonic spectrum, by frozen waves, found no imaginary mode at its own wavevectors.", "The remaining notes are on the crystal's structure and ground state.", "Calculated moments can open a gap as narrow as this crystal's in one that is really a metal, as r²SCAN's do in TaSe₂, though a real gap may also be wider."]}, "run_times": {"this_property": ["Drawing of randomly displaced supercells: 2 s on 4 vCPUs (AMD EPYC).", "r²SCAN single point, 74 runs (spin-polarised): from 1.8 min (60 atoms, 18 k-points) to 18 min (100 atoms, 40 k-points) on 16 vCPUs, summing to 7.6 h.", "phono3py and FourPhonon, phonon Boltzmann transport with three-phonon scattering and randomly sampled four-phonon processes, after a fit of force constants to given forces (20 atoms, 315 three-phonon q-points): 4.3 min on 16 vCPUs (AMD EPYC).", "Together these used 123 vCPU-hours."]}}